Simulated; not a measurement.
{"material": "an amorphous solid of 58.1% CaO, 27.1% Al₂O₃, 7.9% SiO₂, 6.9% MgO by moles", "nominal_atomic_percent": {"Al": 18.74, "Ca": 20.09, "Mg": 2.39, "O": 56.05, "Si": 2.73}, "how_its_cells_were_made": "The learned potential PET-MAD-S 1.6 cooled 6 melts of about 99 atoms (starting temperature 3300 to 3800 K) at 72 to 84 K/ps, with its pressure corrected to DFT's, to 45% of their starting temperature, and then to 300 K in a few ps. VASP, in r²SCAN+rVV10 without spin, then relaxed each glass's atoms and volume at 0 K. Springs kept the hot anions from pairing. So fast a quench leaves more disorder than a real glass has, and the composition may really crystallise or unmix.", "cell": "Number 2 of 6. One cell's values scatter about the glass's.", "atoms_in_the_cell": {"Al": 20, "Ca": 20, "Mg": 3, "O": 57, "Si": 2}, "structure": {"method": "A learned potential's quench, last relaxed in r²SCAN+rVV10 by our DFT code.", "cubic_cell_side_angstrom": 11.141, "positions_angstrom": {"Al": [[6.16, 2.54, 5.55], [9.23, 5.42, 6.94], [6.86, 8.35, 10.62], [9.68, 9.45, 9.61], [2.76, 11.0, 0.59], [1.16, 2.56, 0.4], [5.11, 4.0, 3.04], [1.64, 9.09, 5.01], [5.81, 10.32, 1.64], [11.1, 4.52, 9.44], [6.82, 1.93, 8.44], [4.35, 7.95, 6.38], [10.71, 4.86, 1.31], [3.44, 3.66, 5.74], [7.99, 9.24, 3.57], [7.01, 1.23, 2.92], [10.04, 2.22, 2.6], [5.94, 6.72, 4.05], [4.13, 1.37, 7.31], [9.51, 0.17, 7.98]], "Ca": [[2.92, 4.58, 8.62], [7.35, 8.04, 7.19], [3.79, 0.96, 3.8], [9.3, 2.36, 5.92], [1.18, 3.69, 3.74], [4.29, 10.04, 8.61], [8.56, 0.89, 0.06], [1.71, 8.25, 10.73], [1.17, 6.8, 7.01], [1.21, 0.74, 9.02], [3.14, 8.86, 2.62], [1.21, 0.73, 5.76], [9.31, 7.93, 0.88], [3.05, 5.36, 1.27], [6.78, 10.85, 5.85], [8.73, 5.51, 3.69], [5.31, 2.3, 0.27], [0.06, 10.62, 2.66], [8.01, 4.85, 9.71], [5.89, 6.41, 1.31]], "Mg": [[10.01, 8.79, 6.21], [3.08, 6.1, 4.43], [6.02, 5.03, 6.96]], "O": [[5.81, 8.11, 9.23], [5.03, 4.32, 1.2], [7.54, 6.78, 11.02], [6.72, 3.12, 7.13], [4.11, 10.74, 1.78], [6.61, 10.5, 3.3], [6.46, 5.18, 3.32], [5.03, 1.18, 5.78], [10.13, 0.04, 9.64], [10.83, 1.66, 4.06], [10.08, 6.89, 6.53], [9.24, 9.51, 7.89], [1.79, 7.17, 1.71], [5.14, 3.91, 5.17], [3.39, 4.42, 3.37], [7.43, 1.69, 4.68], [5.9, 8.78, 0.88], [9.03, 4.47, 5.51], [7.96, 0.84, 7.62], [2.65, 1.63, 0.45], [10.02, 3.96, 2.63], [3.7, 3.03, 7.38], [1.19, 4.12, 1.28], [0.95, 3.04, 9.83], [3.6, 7.64, 8.02], [8.15, 9.49, 10.48], [7.34, 7.6, 3.44], [0.69, 9.32, 6.39], [10.72, 8.35, 10.36], [2.22, 10.5, 4.18], [2.95, 7.96, 5.3], [5.39, 9.3, 6.66], [5.51, 2.25, 2.93], [5.3, 1.01, 8.6], [3.84, 6.83, 10.62], [9.86, 4.36, 8.21], [5.53, 6.74, 5.79], [1.13, 5.94, 3.99], [10.47, 6.47, 2.15], [1.59, 9.94, 1.3], [11.02, 1.65, 1.21], [2.75, 10.31, 10.13], [7.67, 5.91, 7.64], [0.6, 8.45, 3.68], [10.74, 1.06, 7.19], [8.38, 9.36, 5.28], [8.51, 1.63, 2.19], [5.05, 5.52, 8.66], [7.26, 2.58, 10.0], [2.49, 2.4, 4.97], [1.12, 5.76, 9.01], [9.22, 9.56, 2.4], [6.53, 0.61, 1.03], [2.79, 0.31, 7.46], [2.7, 5.19, 6.19], [4.46, 7.04, 3.14], [10.07, 4.86, 10.87]], "Si": [[0.7, 7.03, 2.9], [4.59, 6.97, 9.2]]}}, "density": {"method": "The volume that VASP's r²SCAN+rVV10 gave after the learned potential's quench.", "known_error": "It was 4% from the measured density (root mean square) in 45 oxide glasses and dense films.", "g_per_cm3": 2.86}, "thermal_conductivity": {"method": "Calculated by the harmonic theory of Allen and Feldman, in r²SCAN+rVV10 without spin, by our plane-wave PAW DFT code. That relaxed the cell's atoms again at its volume, to 0.003 eV/Å, and found its force constants by perturbation theory, at 500 eV and Γ. They were interpolated to 4×4×4 wavevectors, with the long-ranged forces of the Born charges. A mode's diffusivity sums its couplings to the others by the heat flux, and we gave that sum's delta function a Gaussian's standard deviation of 1.2 meV, which is four spacings of the lower half of the modes. The modes have Bose–Einstein statistics, and the structure is frozen at every temperature. Anharmonicity, the long free paths of sound waves, any electrons' heat and a film's interfaces are left out.", "known_error": "It usually reads low, and it failed its check on films. For about 55 bulk oxide glasses at room temperature, it gave a median 0.8 of the measured value, and 0.65 to 1.1 for eight in ten. About a quarter of those were measured as diffusivities, which we multiplied by our own heat capacities. For 19 oxide and nitride films the median was 0.8 too, but that range was 0.5 to 1.6, and it predicted the changes between one laboratory's films no better than assuming none. In–Zn and In–Ga–Zn oxides read 0.45 to 0.75, and no oxide of Hf or Zr could be checked. Other temperatures are nearly unchecked, and the cold values can be much lower still, as Si₃N₄'s was at 100 K.", "at_300_k_w_per_m_k": 0.987, "along_x_y_and_z_at_300_k_w_per_m_k": [0.973, 1.03, 0.956], "by_temperature_w_per_m_k": {"100 K": 0.509, "150 K": 0.708, "200 K": 0.838, "250 K": 0.926, "300 K": 0.987, "400 K": 1.06, "500 K": 1.11, "600 K": 1.13}}, "dielectric_response": {"method": "Perturbation theory in r²SCAN+rVV10 by our DFT code, on a shifted 2×2×2 mesh, with the ions' part from the harmonic modes at Γ. One soft mode can dominate that part in a cell.", "known_error": "These weren't themselves checked against measurements. In 356 oxide cells both constants were a median 2% above those of a method in VASP, whose static constant erred by about 25% against measured oxides. That one was 1.6 to 1.8 times too high for five of nine films with much La or Zr, and only 0.4 to 0.6 of the four highest measured constants, those of Nb₂O₅, SrTa₂O₆, LaLuO₃ and a bismuth borate.", "electronic_dielectric_constant": 2.83, "static_dielectric_constant": 10.0, "mean_born_charges_e": {"Al": 2.46, "Ca": 2.31, "Mg": 1.94, "O": -1.88, "Si": 2.89}}, "run_times": ["r²SCAN+rVV10 relaxation, perturbation theory with a field and Allen–Feldman sums in our DFT code (102 atoms): 474 s on 16 vCPUs (AMD EPYC)."]}